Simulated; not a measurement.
{"conductor": "ScAl (CsCl type)", "space_group": "Pm-3m (221)", "shape": "a free-standing wire along [100]", "atoms_in_the_bare_cut's_repeat": "Al12Sc12", "nominal_diameter_nm_at_r²SCAN's_lattice": 1.32, "series": ["The wires of ScAl (CsCl type) along [100]", "Conductors' bare wires of about 1.25 nm in diameter"], "about": "The ballistic conductance counts the channels that are open along the current, with the atoms at rest. It's the most that this perfect periodic structure could pass, with ideal contacts, and isn't a resistivity: a real line conducts far less once it's longer than a mean free path, and roughness can scatter its surface's states most.", "method": "Plane-wave PAW DFT in VASP, in r²SCAN, PBEsol and RPBE, at 450 eV, with the datasets Al and Sc_sv, about 11 Å of vacuum and no dipole correction. The structure is r²SCAN's, and in PBEsol and RPBE it's scaled evenly to that method's own bulk volume, without being relaxed again. The self-consistent run, which gives the work function, has a Gaussian smearing of 0.06 eV, and k-points that span 60 Å or more. In its fixed potential we took the bands and their slopes at 57 k-points in r²SCAN, on a mesh that is 3 times as fine near the Fermi level. Our own script then continued each level linearly across its cell of that mesh, found the chemical potential at 300 K, and averaged the number of open channels over the electrons' energies. The bulk's values are calculated likewise, along the same direction. The nominal diameter and cross-section are those of a cylinder that holds the conductor's atoms at the bulk's mean volume for an atom. The excess energy is at 0 K, over as much of the bulk crystal as its atoms make. 1 fΩ m² is 10⁻¹⁵ Ω m², and one quantum is 77.5 µS.", "structure_found_by": "Of the round cuts of about this diameter through the crystal, we took the one that breaks the fewest bonds for its girth and keeps near the formula, by a count of bonds and not by DFT. It keeps r²SCAN's bulk lattice along its axis, in the shortest repeat. PBEsol relaxed all its atoms, both as cut and from a shaken start with no symmetry. The shaken one ended no lower, to within 8 meV, so r²SCAN then relaxed the other. Longer repeats and other packings weren't searched, so it needn't be the lowest form, and a real wire might reconstruct or break up. r²SCAN's relaxation has 0.1 eV of smearing, and k-points that span 80 Å or more. With those it also tried a start with parallel moments and one with mixed signs. The cell is 0.046 eV lower with moments, so it was relaxed again with them, and the other methods start from those. Each method's final run also started from larger moments, whose state is taken, with no further relaxation, if it's over 3 meV lower. r²SCAN was also searched again with its final run's settings, from parallel and mixed moments, and the lowest settled state is taken if it's over 3 meV lower, in that method alone and with no further relaxation. Another magnetic order may be lower still.", "tests": "Our sums gave free electrons' exact conductance within 1% in one, two and three dimensions, but they can miscount at a node or a small gap, usually upwards, unless the mesh there is very fine. Several metals' bulk conductances are within about 1% of those that a second code, our DFT code, gave by another method, and CoSi's and CuAl2's within 3%. A finer mesh moved most tested bulks' by at most about 1%. In six wires, of Cu, Ru, Mo, NiAl, CoSi and NbAs, a cutoff of 600 eV, 5 Å more vacuum or denser k-points in the self-consistent run moved r²SCAN's conductance by at most 1.3%, its excess energy by 0.2% and its work function by 0.09 eV (2%). Two other settings matter more. ", "lab_check": "The conductance hasn't been checked against measurements. The work functions missed our check, on 24 clean faces of ten elements, in films of 1.5 nm or more, against Derry, Kern and Worth's recommended values (as arXiv:1902.07811 quotes them). On average r²SCAN's were 0.28 eV (5.9%) off, PBEsol's 0.20 eV (4.2%) and RPBE's 0.41 eV (8.7%), mostly too low, where our mark was 5%. Their changes between faces were 38 to 43% off, against a mark of 35%, though about 89% had the right sign.", "doubts": ["Some of these results are doubtful; see the notes after them."], "results": {"r²SCAN": {"ballistic_conductance_along": {"[100]": {"in_quanta_of_2e2_over_h": 7.38, "per_area_of_the_cross_section_per_fOhm_m2": 0.418, "the_bulk's_per_fOhm_m2": 0.379, "over_the_bulk's": 1.1, "quanta_with_the_chemical_potential_shifted_by_eV": {"-0.2": 8.5, "-0.1": 7.65, "+0.1": 8.57, "+0.2": 8.34}, "percent_in_the_up_spin": 60, "conductivity_over_the_bulk's_if_all_states_had_one_lifetime": 0.816}}, "density_of_states_at_the_chemical_potential_per_eV_and_atom_of_the_conductor": 0.532, "the_bulk's_density_of_states": 0.358, "work_function_eV": 3.61, "excess_energy_eV_per_atom": 0.559, "excess_energy_per_nominal_surface_J_m2": 1.54, "moments_in_the_atoms'_spheres_muB": {"least": -0.19, "most": 0.13, "sum": 0.24}}, "PBEsol": {"lengths_scaled_by": 0.992, "ballistic_conductance_along": {"[100]": {"in_quanta_of_2e2_over_h": 8.12, "per_area_of_the_cross_section_per_fOhm_m2": 0.468, "the_bulk's_per_fOhm_m2": 0.372, "over_the_bulk's": 1.26, "quanta_with_the_chemical_potential_shifted_by_eV": {"-0.2": 8.41, "-0.1": 8.75, "+0.1": 8.31, "+0.2": 6.86}, "percent_in_the_up_spin": 50, "conductivity_over_the_bulk's_if_all_states_had_one_lifetime": 0.743}}, "density_of_states_at_the_chemical_potential_per_eV_and_atom_of_the_conductor": 0.936, "the_bulk's_density_of_states": 0.38, "work_function_eV": 3.61, "excess_energy_eV_per_atom": 0.584, "excess_energy_per_nominal_surface_J_m2": 1.63, "moments_in_the_atoms'_spheres_muB": {"least": -0.01, "most": 0.1, "sum": 0.22}}, "RPBE": {"lengths_scaled_by": 1.011, "ballistic_conductance_along": {"[100]": {"in_quanta_of_2e2_over_h": 7.87, "per_area_of_the_cross_section_per_fOhm_m2": 0.437, "the_bulk's_per_fOhm_m2": 0.379, "over_the_bulk's": 1.15, "quanta_with_the_chemical_potential_shifted_by_eV": {"-0.2": 8.87, "-0.1": 7.9, "+0.1": 8.78, "+0.2": 7.16}, "percent_in_the_up_spin": 50, "conductivity_over_the_bulk's_if_all_states_had_one_lifetime": 0.744}}, "density_of_states_at_the_chemical_potential_per_eV_and_atom_of_the_conductor": 0.816, "the_bulk's_density_of_states": 0.407, "work_function_eV": 3.46, "excess_energy_eV_per_atom": 0.486, "excess_energy_per_nominal_surface_J_m2": 1.31, "moments_in_the_atoms'_spheres_muB": {"least": -0.02, "most": 0.12, "sum": 0.22}}}, "agreement_on_the_conductance_per_area": {"[100]": {"range_across_methods_as_percent_of_their_mean": 11, "it_is": "above the bulk's in every method"}}, "inside_the_wire": {"about": "In r²SCAN. The shares of the conductance along [100] weigh each state by its projections on the atoms' spheres, which favour d orbitals.", "a_bond_joins_atoms_of_the_ideal_cut_within_A": 3.51, "percent_of_the_bulk's_bonds_lost": 22, "mean_change_in_a_bond's_length_percent": -0.0, "widest_distance_across_between_nuclei_A": 12.7, "percent_of_atoms_that_lost_a_bond": 67, "percent_of_the_conductance_on_those": 73}, "structure_in_r²SCAN": {"repeat_A": [[3.3735, 0.0, 0.0]], "currents'_directions": {"[100]": [1.0, 0.0, 0.0]}, "atoms_A": [["Al", 0.0, 6.125, 10.148], ["Sc", 1.687, 4.587, 11.925], ["Sc", 1.687, 7.663, 11.925], ["Sc", 1.687, 4.32, 8.71], ["Sc", 1.687, 7.93, 8.71], ["Al", 0.0, 6.125, 13.881], ["Al", 0.0, 9.707, 10.545], ["Al", 0.0, 2.543, 10.545], ["Al", 0.0, 6.125, 7.082], ["Al", 0.0, 9.366, 13.514], ["Al", 0.0, 2.884, 13.514], ["Al", 0.0, 9.405, 6.75], ["Al", 0.0, 2.845, 6.75], ["Sc", 1.687, 4.226, 15.423], ["Sc", 1.687, 8.024, 15.424], ["Sc", 1.687, 0.908, 12.368], ["Sc", 1.687, 11.342, 12.368], ["Sc", 1.687, 1.157, 8.509], ["Sc", 1.687, 11.093, 8.509], ["Sc", 1.687, 4.547, 5.3], ["Sc", 1.687, 7.703, 5.3], ["Al", 0.0, 6.125, 16.687], ["Al", 0.0, 12.47, 10.362], ["Al", 0.0, -0.22, 10.362]], "their_moments_muB": [0.0, 0.0, 0.0, 0.02, 0.02, 0.0, 0.0, 0.0, 0.0, 0.0, 0.0, 0.01, 0.01, 0.12, 0.12, 0.01, 0.01, 0.07, 0.07, -0.18, -0.18, 0.0, 0.0, 0.0]}, "notes_on_the_results": {"doubts": ["It has moments in r²SCAN, unlike the bulk in these runs. r²SCAN tends to overestimate a metal's moments, so they may be too large or spurious."]}, "run_times": ["r²SCAN relaxation of a bulk crystal, in VASP, 2 runs (2 atoms): 13 to 19 s each on 16 vCPUs (AMD EPYC, Intel Xeon).", "r²SCAN bands of a bulk crystal, in VASP (2 atoms): 175 s on 16 vCPUs (Intel Xeon).", "PBEsol relaxation of a bulk crystal, in VASP, 2 runs (2 atoms): 6 to 12 s each on 16 vCPUs (AMD EPYC, Intel Xeon).", "PBEsol bands of a bulk crystal, in VASP (2 atoms): 83 s on 16 vCPUs (AMD EPYC).", "RPBE relaxation of a bulk crystal, in VASP, 2 runs (2 atoms): 6 to 14 s each on 16 vCPUs (AMD EPYC, Intel Xeon).", "RPBE bands of a bulk crystal, in VASP (2 atoms): 83 s on 16 vCPUs (Intel Xeon).", "PBEsol relaxation of a wire, in VASP, 2 runs (24 atoms): 514 to 709 s each on 32 vCPUs (AMD EPYC, Intel Xeon).", "r²SCAN relaxation of a wire, in VASP, 2 runs (24 atoms): 796 to 1,684 s each on 32 vCPUs (AMD EPYC, Intel Xeon).", "r²SCAN single point of a wire, in VASP, 5 runs (24 atoms): 1,131 to 3,013 s each on 32 vCPUs (AMD EPYC, Intel Xeon).", "r²SCAN relaxation of a wire, in VASP, which ended unfinished (24 atoms): 1,689 s on 32 vCPUs (AMD EPYC).", "r²SCAN bands of a wire, in VASP (24 atoms): 5,447 s on 32 vCPUs (AMD EPYC).", "r²SCAN single point of a bulk crystal, in VASP (2 atoms): 26 s on 16 vCPUs (AMD EPYC).", "PBEsol bands of a wire, in VASP (24 atoms): 2,894 s on 32 vCPUs (AMD EPYC).", "PBEsol single point of a wire, in VASP (24 atoms): 335 s on 32 vCPUs (Intel Xeon).", "PBEsol single point of a bulk crystal, in VASP (2 atoms): 15 s on 16 vCPUs (AMD EPYC).", "RPBE bands of a wire, in VASP (24 atoms): 3,675 s on 32 vCPUs (AMD EPYC).", "RPBE single point of a wire, in VASP (24 atoms): 437 s on 32 vCPUs (AMD EPYC).", "RPBE single point of a bulk crystal, in VASP (2 atoms): 12 s on 16 vCPUs (AMD EPYC)."]}